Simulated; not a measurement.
{"material": "Tl on CdSe(0001)", "family": "semiconductors under one contact", "design": {"semiconductor": "CdSe", "face": "(0001)", "contact": "Tl"}, "name": "Tl on CdSe(0001)", "semiconductor": "CdSe", "semiconductor_face": "(0001)", "contact": "Tl", "contact_structure": "hcp", "contact_space_group": "P6_3/mmc", "spin": "none, so any magnetic order is left out", "terminating_element": null, "segregated_element": null, "method": "Periodic cells of alternating semiconductor and contact, each with two interfaces and its own orientation of the contact, which takes the strain. The learned potential PET-MAD chose each cell's endings and arrangement. Our DFT code then relaxed all but the semiconductor's middle in r²SCAN (PAW, 480 eV). A barrier joins r²SCAN's Fermi level to the bulk's HSE06 band edges through the electrostatic potential in that middle, with spin–orbit coupling in the valence edge. It is the named face's, and the interface energy is the mean of that face's and the opposite one's. The interface energy is against the bulk semiconductor and the strained contact, whose strain energy is the learned potential's, at the chemical potentials given, which are in the middle of any range that is left free, and against the pure element for any added atoms. That with no reservoir has each cell at the potentials that favour it least, of those that the two crystals allow. A relaxation has settled once its forces are under 0.12 eV/Å and the next step promises under 0.03 eV, or once they are under 0.35 eV/Å and two steps have gained under 0.03 eV.", "check_against_measurements": {"summary": "The calculated electron barriers were compared with 84 published values, for cleanly laid metals and a few silicides on 16 semiconductors, and their difference between two semiconductors under one contact was 0.42 eV off (root mean square), or 0.38 eV without two partly finished cases. Diamond, SiC, GaN and ZnO were then set aside, as their barriers had been 0.6 to 1.2 eV off in separate checks of changing the contact, and on the other eleven it was 0.30 eV off, against 0.58 eV for predicting none, with barriers that were 0.16 eV too low on average, and nearly 0.4 eV on ZnS, ZnTe and CdTe. The difference between two contacts on one III–V crystal was worse than predicting none, and so was that between two nitrides or other such compounds on Si or Ge. On Ge, counting a later comparison, six of the seven contacts that were calculated under 0.35 eV measure 0.49 to 0.60. The ordered alloys, InAs, GaSb, AlSb, AlP, BP, BAs, BeTe, CdSe, the polar faces of CdS, compound contacts on any of these but Si and Ge, hole barriers, interface energies and the effect of changing the face are unchecked.", "properties": {"electron barrier": {"bar": "missed, with an error in a change of 0.42 eV, against a bar of 0.40 and 1.50 for predicting no change, once two partly finished cases are counted", "least_change_taken_as_resolved": "0.45 eV"}}, "failed": {"a barrier's change between two contacts on one III–V crystal": "an error in a change of 0.22 eV, against a bar of 0.40 and 0.17 for predicting no change", "a barrier's change between two nitrides or other such compounds on Si or Ge": "an error in a change of 0.36 eV, against a bar of 0.40 and 0.26 for predicting no change"}}, "notes": ["on this polar face the barrier is rough, as the potential's slope in the semiconductor's middle is followed in a straight line to the face", "every interface is clean and at 0 K; the search lets the outer 3 to 4 Å of each crystal mix, which for a reactive metal can take up most or all of the contact, as that may be only 11 Å thick", "the search is short and can miss the lowest arrangement, and the barriers have no image lowering or band bending", "the k-mesh is shifted to leave out the zone's centre, so states at a band's very edge aren't sampled; a negative barrier means that the Fermi level lies in the band, and its size is rough", "VASP supplied the band edges' small steps from the k-mesh to the true extrema, and the spin–orbit shift", "the search could add or remove outer atoms, so the element that meets the contact needn't be the one that usually ends this face"], "caution": "Some of these results are doubtful; see the notes after them.", "electron_barrier_eV": 0.63, "hole_barrier_eV": 0.79, "hse06_band_gap_eV": 1.41, "interface_energy_J_per_m2": -0.04, "interface_energy_with_no_reservoir_J_per_m2": 0.58, "values_are": "means over the cells", "cells_without_a_result": 0, "barrier_standard_error_eV": 0.14, "barrier_standard_error_is": "from the 0.14 eV by which such a contact's cells usually scatter", "chemical_potentials_against_the_elements_eV": {"Cd": -0.76, "Se": -0.76, "Tl": 0.0}, "cells": [{"contact_face": "(0001)", "contact_strains_percent": [6.5, 6.5], "area_angstrom2": 49.1, "formula": "Cd21Se26Tl27", "electron_barrier_eV": 0.63, "hole_barrier_eV": 0.79, "interface_energy_J_per_m2": -0.04, "rough_electron_barrier_at_the_opposite_face_eV": 0.0, "k_mesh": [4, 4, 1], "largest_force_eV_per_angstrom": 0.113, "relaxation_settled": true, "thickest_mixed_layer_angstrom": 2.2, "contact_atoms": 27, "contact_atoms_over_3.6_angstrom_from_the_semiconductors": 17, "structure_from_the_learned_potential": {"lattice_angstrom": [[0.0, 7.528, 0.0], [-6.519, -3.764, 0.0], [-0.403, -3.255, 45.551]], "species": ["Tl", "Tl", "Tl", "Tl", "Se", "Se", "Tl", "Tl", "Tl", "Tl", "Se", "Se", "Se", "Cd", "Cd", "Cd", "Se", "Se", "Se", "Cd", "Cd", "Cd", "Se", "Se", "Se", "Cd", "Cd", "Cd", "Se", "Se", "Se", "Cd", "Cd", "Cd", "Se", "Se", "Se", "Cd", "Cd", "Cd", "Se", "Se", "Se", "Cd", "Cd", "Cd", "Se", "Se", "Se", "Cd", "Cd", "Cd", "Se", "Se", "Se", "Tl", "Tl", "Tl", "Tl", "Tl", "Tl", "Tl", "Tl", "Tl", "Tl", "Tl", "Tl", "Tl", "Tl", "Tl", "Tl", "Tl", "Tl", "Tl"], "cartesian_positions_angstrom": [[-8.065, -3.151, -20.249], [-3.702, -1.95, -19.468], [-4.343, 2.325, -18.962], [-6.722, -0.294, -19.291], [-2.21, 3.905, -17.211], [-4.222, -0.014, -17.123], [-1.233, 6.79, -17.326], [-4.329, 5.055, -15.205], [-2.256, 1.532, -15.073], [-6.356, 1.027, -15.044], [-2.209, 6.257, -13.021], [-4.313, 2.489, -12.9], [-6.513, -1.218, -12.87], [-0.03, 7.505, -12.001], [-2.173, 3.813, -11.886], [-4.298, -0.017, -11.878], [-0.004, 0.0, -9.349], [-2.174, 3.773, -9.264], [-4.34, 0.002, -9.257], [-6.519, -1.268, -8.409], [-2.156, 6.286, -8.398], [-4.361, 2.523, -8.407], [-6.519, -1.255, -5.757], [-2.173, 6.273, -5.757], [-4.346, 2.509, -5.757], [-4.346, 0.0, -4.877], [0.0, 0.0, -4.877], [-2.173, 3.764, -4.877], [-4.346, 0.0, -2.212], [0.0, 0.0, -2.212], [-2.173, 3.764, -2.212], [-6.519, -1.255, -1.332], [-2.173, 6.273, -1.332], [-4.346, 2.509, -1.332], [-6.519, -1.255, 1.332], [-2.173, 6.273, 1.332], [-4.346, 2.509, 1.332], [-4.346, 0.0, 2.212], [0.0, 0.0, 2.212], [-2.173, 3.764, 2.212], [-4.346, 0.0, 4.877], [0.0, 0.0, 4.877], [-2.173, 3.764, 4.877], [-6.519, -1.255, 5.757], [-2.173, 6.273, 5.757], [-4.346, 2.509, 5.757], [-6.52, -1.251, 8.418], [-2.18, 6.263, 8.418], [-4.338, 2.501, 8.416], [0.002, -0.006, 9.259], [-2.173, 3.759, 9.318], [-4.346, -0.005, 9.31], [-6.536, 3.757, 11.91], [-2.188, 3.75, 11.957], [-4.349, 0.001, 11.951], [-2.17, 1.24, 13.331], [-0.011, 5.026, 13.31], [-4.38, 5.013, 13.308], [-6.567, 3.802, 15.792], [-2.374, 5.081, 15.897], [-5.581, -0.482, 15.921], [-3.446, 1.978, 16.149], [-2.894, -0.301, 18.482], [-4.458, -3.133, 18.638], [-1.12, 2.505, 18.441], [-6.3, 1.712, 18.632], [-3.562, 2.064, 20.891], [-5.33, -0.71, 20.873], [-2.05, 4.89, 21.102], [-7.082, 4.04, 20.984], [-3.073, -0.107, 23.438], [-4.54, -3.054, 23.272], [-0.974, 2.364, 23.616], [-6.044, 1.614, 23.231]]}, "structure_relaxed_in_r2scan": {"lattice_angstrom": [[0.0, 7.528, 0.0], [-6.519, -3.764, 0.0], [-0.371, -3.189, 45.708]], "species": ["Tl", "Tl", "Tl", "Tl", "Se", "Se", "Tl", "Tl", "Tl", "Tl", "Se", "Se", "Se", "Cd", "Cd", "Cd", "Se", "Se", "Se", "Cd", "Cd", "Cd", "Se", "Se", "Se", "Cd", "Cd", "Cd", "Se", "Se", "Se", "Cd", "Cd", "Cd", "Se", "Se", "Se", "Cd", "Cd", "Cd", "Se", "Se", "Se", "Cd", "Cd", "Cd", "Se", "Se", "Se", "Cd", "Cd", "Cd", "Se", "Se", "Se", "Tl", "Tl", "Tl", "Tl", "Tl", "Tl", "Tl", "Tl", "Tl", "Tl", "Tl", "Tl", "Tl", "Tl", "Tl", "Tl", "Tl", "Tl", "Tl"], "cartesian_positions_angstrom": [[-8.22, -3.157, -20.39], [-3.638, -2.006, -19.497], [-4.472, 2.378, -18.797], [-6.718, -0.427, -19.309], [-2.154, 3.94, -17.233], [-4.14, -0.041, -17.15], [-1.204, 6.827, -17.437], [-4.364, 5.032, -15.279], [-2.242, 1.551, -15.055], [-6.316, 1.048, -15.075], [-2.198, 6.272, -13.022], [-4.308, 2.513, -12.873], [-6.495, -1.205, -12.861], [-0.03, 7.52, -11.998], [-2.158, 3.828, -11.896], [-4.284, -0.003, -11.886], [-0.002, 0.004, -9.336], [-2.171, 3.778, -9.261], [-4.336, 0.005, -9.252], [-6.518, -1.263, -8.413], [-2.154, 6.289, -8.399], [-4.358, 2.526, -8.411], [-6.519, -1.255, -5.757], [-2.173, 6.273, -5.757], [-4.346, 2.509, -5.757], [-4.346, 0.0, -4.877], [0.0, 0.0, -4.877], [-2.173, 3.764, -4.877], [-4.346, 0.0, -2.212], [0.0, 0.0, -2.212], [-2.173, 3.764, -2.212], [-6.519, -1.255, -1.332], [-2.173, 6.273, -1.332], [-4.346, 2.509, -1.332], [-6.519, -1.255, 1.332], [-2.173, 6.273, 1.332], [-4.346, 2.509, 1.332], [-4.346, 0.0, 2.212], [0.0, 0.0, 2.212], [-2.173, 3.764, 2.212], [-4.346, 0.0, 4.877], [0.0, 0.0, 4.877], [-2.173, 3.764, 4.877], [-6.519, -1.255, 5.757], [-2.173, 6.273, 5.757], [-4.346, 2.509, 5.757], [-6.515, -1.272, 8.409], [-2.161, 6.252, 8.408], [-4.349, 2.502, 8.407], [0.001, -0.012, 9.296], [-2.171, 3.74, 9.286], [-4.334, -0.01, 9.255], [-6.52, 3.721, 11.953], [-2.154, 3.705, 11.927], [-4.302, -0.049, 11.898], [-2.199, 1.222, 13.367], [0.052, 4.94, 13.285], [-4.319, 4.983, 13.284], [-6.696, 3.887, 15.656], [-2.155, 4.964, 15.767], [-5.349, -0.566, 15.854], [-3.697, 2.165, 16.183], [-2.828, -0.367, 18.266], [-4.64, -2.987, 18.729], [-1.054, 2.42, 18.261], [-6.309, 1.71, 18.565], [-3.57, 2.033, 20.826], [-5.486, -0.621, 20.94], [-2.023, 4.877, 21.132], [-7.401, 4.122, 21.057], [-3.189, -0.036, 23.624], [-4.541, -2.991, 23.188], [-0.632, 2.393, 23.927], [-5.988, 1.659, 23.411]]}}], "notes_on_the_results": {"notes": ["in cell 1 the two interfaces together are rich in the semiconductor's anions, as the search could choose among a face's endings and add atoms; a real contact with fewer to draw on could have another barrier", "in its cell the two crystals have mixed, so the interface isn't abrupt: the barrier there is that of the mixed layer found, and not of the contact's own crystal and face, and the interface energy includes the heat of that reaction, as far as this thin cell and short search let it go", "the search could add or remove atoms at the chemical potentials given, as if from a reservoir, and the interface energy includes what that gained; had the two crystals been their only source, with pure elements left over, the same cells would give 0.58 J/m², or less if those elements reacted in turn", "in cell 1 the thin contact has sheared, changed its structure or lost its order, as most atoms in its middle have left its crystal's sites, and the interface energy includes what that gained", "the calculated gap is 0.2 to 0.4 eV narrower than the measured one"]}, "run_times": ["structure search with the learned potential PET-MAD, 2 runs (74 to 116 atoms): 359 to 1,137 s each on 16 vCPUs (AMD EPYC).", "r²SCAN relaxation in our DFT code (74 atoms): 116 s on 16 vCPUs (AMD EPYC).", "r²SCAN single point in our DFT code (74 atoms): 414 s on 16 vCPUs (AMD EPYC)."]}